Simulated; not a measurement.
{"formula": "LuNi4Sn", "space_group": "F-43m", "property": "plasma frequency and Fermi velocity", "method": {"name": "r²SCAN", "program": "The DFT code and BoltzTraP2 26.3.1", "known_error": "In our tests on 28 metals, its plasma frequencies missed the measured ones by 13% in the median and were mostly too high, most of all in the magnets Fe and FeSn, at 1.7 and 2.6 times the measured."}, "notes": ["BoltzTraP2 interpolated the bands from 104 irreducible k-points. The sums over the Fermi surface are at 300 K, without spin–orbit coupling. The plasma frequency is Drude's, unscreened. All electrons are taken to have one mean free path λ, which isn't calculated. Correlations that make electrons heavier are left out."], "structure": {"cell": {"a": 6.927}, "sites": [["Lu", "4a", 0, 0, 0], ["Ni", "16e", 0.6246, 0.6246, 0.6246], ["Sn", "4c", 0.25, 0.25, 0.25]], "relaxed_in": "r²SCAN", "starting_structure": "a measured one from the Crystallography Open Database"}, "values": {"plasma_frequency_eV": 2.99, "rms_fermi_velocity_1e5_m_per_s": 2.78, "resistivity_times_mean_free_path_1e-16_ohm_m2": 16.2}, "ground_state": {"method": "r²SCAN", "program": "dft", "energy_above_hull_meV_per_atom": 8, "magnetic_order": "none"}, "notes_on_the_results": {"notes": ["On their own k-mesh, these sums have 0.61 states per eV and atom at the Fermi level."]}, "run_times": {"this_property": ["r²SCAN single point with band energies, 3 runs (6 atoms, 8×8×8 k-mesh): from 12 s (bands at 45 k-points) to 47 s (bands at 320 k-points) on 4 vCPUs (AMD EPYC), summing to 76 s.", "BoltzTraP2, band interpolation and Boltzmann transport, 2 runs (6 atoms, 4 bands): 4 s (45 irreducible k-points) and 5 s (104 irreducible k-points) on 4 vCPUs (AMD EPYC).", "Together these used 5.7 vCPU-minutes."]}}